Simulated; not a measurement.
{"formula": "FeSbO4", "space_group": "Cmmm", "property": "effective masses", "method": {"name": "r²SCAN+U without spin–orbit coupling or phonons, as the bare bands' conductivity masses, averaged over each edge's carriers at 300 K", "program": "The DFT code and BoltzTraP2 26.3.1", "known_error": "We have no test on magnets, whose masses depend strongly on the functional and the U."}, "notes": ["A carrier's mass is the harmonic mean over directions.", "The distance to the next band is the least at one k-point, among the states within 0.1 eV of the edge.", "The masses are averaged over magnetic domains.", "The moments are held in their order, which a real crystal may have lost at 300 K. Another order, even of nearly the same energy, can halve or double a heavy mass.", "These masses can depend strongly on the U, and with the same U two codes differed by a quarter in one of our tests. Real carriers in such a crystal may hop as small polarons, which are left out.", "The remaining notes are on the crystal's structure and ground state.", "In our tests on oxides, the gap in r²SCAN with a U missed measured ones by 0.5 eV on average, and was about as often too wide as too narrow.", "r²SCAN+U can choose the wrong magnetic order, or give one to a crystal that really has none."], "values": {"electron_mass_mₑ": 0.56, "electron_masses_by_direction_mₑ": {"along a": 0.42, "along c": 0.51, "along b": 1.0}, "electron_density_of_states_mass_mₑ": 0.56, "effective_density_of_conduction_states_at_300_K_per_cm3": 1e+19, "distance_to_the_next_conduction_band_of_its_spin_eV": 0.48, "hole_mass_mₑ": 2.6, "hole_masses_by_direction_mₑ": {"along a": 1.4, "along c": 3.6, "along b": 5.9}, "hole_density_of_states_mass_mₑ": 5.0, "effective_density_of_valence_states_at_300_K_per_cm3": 2.8e+20, "distance_to_the_next_valence_band_of_its_spin_eV": 0.0}, "structure": {"cell": {"a": 6.452, "b": 6.693, "c": 3.091}, "sites": [["Fe", "2a", 0, 0, 0], ["Sb", "2c", 0.5, 0, 0.5], ["O", "4h", 0.1968, 0, 0.5], ["O", "4i", 0, 0.3075, 0]], "relaxed_in": "r²SCAN+U (U = 2.5 eV on Fe)", "starting_structure": "a calculated one from the Materials Project"}, "ground_state": {"method": "r²SCAN+U", "program": "dft", "energy_above_hull_meV_per_atom": 0, "magnetic_order": "antiferromagnetic"}, "notes_on_the_results": {"notes": ["The magnetic cell is twice as large as the crystal's primitive cell. That folds the bands, so the next band can be the same one, brought from another wavevector."]}, "run_times": {"this_property": ["r²SCAN+U single point with band energies, 5 runs (12 atoms, 288 k-points, spin-polarised): from 13 s (bands at 113 k-points) to 18 s (bands at 286 k-points) on 16 vCPUs, summing to 76 s.", "BoltzTraP2, band interpolation and Boltzmann transport (12 atoms, 8 bands, 641 irreducible k-points): 10 s on 4 vCPUs (AMD EPYC).", "Together these used 21 vCPU-minutes."]}}